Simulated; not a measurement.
{"material": "amorphous SiO₂/largely crystalline HfO₂ with an oxide layer of 75% V and 25% Sr", "family": "dipole layers between amorphous silica and largely crystalline hafnia", "design": {"dopant": "V", "codopant": "Sr", "share": 25}, "added_cations_1e14_per_cm2": {"Sr": 1.81, "V": 5.44}, "method": "Learned potentials made this structure. NEP89 quenched the two films, and PET-MAD relaxed them, and then, with every mass set to 25 u, melted the middle of the stack at 5000 K, held it at 3200 K for 4.5 ps, cooled it to 1400 K in 9 ps and then to 100 K, and relaxed it. r²SCAN at 500 eV (PAW, Γ point, dipole correction) then relaxed it for up to 12 steps, towards 0.12 eV/Å. Atoms tagged 0 stayed where the potentials put them, and those tagged 2 moved as one body. The undoped stacks' and crystalline oxides' values were calculated beforehand in the DFT code, with the same PAW files. A threshold shift is the vacuum step of a blank, which is the same stack with a layer of HfO₂, less this stack's.", "check_against_measurements": "This method missed its check: for six elements, differences between mean shifts were 0.32 V off, where 0.25 was allowed and predicting no change gives 0.44. That supports a large change's direction, and not its size. The other quantities are unchecked. Measured with Sr alone, in other stacks: the most negative of five caps of unknown dose (Kirsch et al., Applied Physics Letters, 2008), whose shifts were 0.25 to 0.6 V in size (Sivasubramani et al., VLSI Symposium 2007). No measured shift was compared for V.", "limits": "There is no silicon channel, gate metal or fixed charge, and the layer was put at the interface by hand. The potentials have no explicit long-range electrostatics. PET-MAD's energies favour large dipoles more than r²SCAN's do, so it probably exaggerates differences between layers. The slab's free faces can set its gap. The melt's height is fixed by an assumed volume for each oxide, which the added thickness mostly repeats.", "note": "This is one small glass. Its step scatters from glass to glass by 0.6 to 1.2 V, depending on the layer, so only the mean of many is a prediction. A state's shares are as the DFT code divides it among the atoms, and another division would give other shares.", "zero_of_the_shifts": "The blank only adds HfO₂ to HfO₂, which should shift nothing, yet its vacuum step lies 0.26 ± 0.05 V from that of the stack with no layer, for an unknown cause. So the zero of these shifts is unsure by about that much, and those from the blank were mostly more negative than the measured ones.", "threshold_shift_of_all_cells_V": {"mean": -0.378, "standard_error": 0.071, "cells": 126, "mean_from_the_stack_with_no_layer": -0.111}, "r2SCAN": {"vacuum_step_hafnia_less_silica_eV": -1.871, "slab_gap_eV": 1.594, "highest_filled_state_shares": {"Si": 0.04, "O": 0.94, "Hf": 0.02, "V": 0.0, "Sr": 0.0}, "lowest_empty_state_shares": {"Si": 0.0, "O": 0.2, "Hf": 0.01, "V": 0.79, "Sr": 0.0}, "threshold_shift_V": -0.221, "largest_force_left_eV_per_angstrom": 0.115, "dopants": {"Sr": {"effective_coordination_number": 5.45, "oxygen_bond_angstrom": 2.531, "share_of_its_oxygens_on_Si": 0.25, "share_of_its_oxygens_on_Hf": 0.42}, "V": {"effective_coordination_number": 3.8, "oxygen_bond_angstrom": 1.741, "share_of_its_oxygens_on_Si": 0.0, "share_of_its_oxygens_on_Hf": 0.64}}, "Si_O_Si_bridges": 48, "oxygens_on_one_Si": 1, "O_O_bonds": 0}, "structure_from_the_learned_potentials": {"cell_angstrom": [10.5, 10.5, 30.0], "elements": "Si O Si Si Si O O O O Si O O Si O O O O O Si O O Si O O Si Si O Si O Si O O O O Si O O Si O Si O O O Si Si O Si Si Si O Si O O O Si O O O O O O O O Si O O O O O Si O O O Hf Hf Hf Hf Hf Hf O Hf O Hf O O O O O Hf Hf O O O O Hf O O O Hf O O O O O Hf O O O O Hf Hf Hf Hf O O O O O O O O Hf O Hf O O O Hf O O O O Hf O O O O Hf O Hf O O Hf O O V O V O O V V O O V V O O O O O O O O O Sr Sr O O", "tags": "1111011000111011111000110010011000100100011110010011110001100100001101111212212111112121222112222111121212112122121122111121122111221122222212221111111111111111111111111", "positions_angstrom": [[9.432, 8.636, 11.834], [9.04, 10.212, 11.952], [6.686, 7.726, 11.918], [2.272, 7.233, 9.553], [8.864, 7.868, 6.459], [10.091, 2.036, 11.927], [1.54, 5.991, 10.3], [5.533, 2.681, 6.796], [7.373, 4.471, 6.156], [2.384, 2.802, 9.012], [3.083, 9.379, 12.854], [9.235, 3.892, 10.422], [5.022, 4.996, 11.966], [10.433, 10.126, 8.687], [4.422, 9.985, 10.563], [8.667, 1.234, 9.84], [9.494, 8.054, 10.316], [3.226, 1.671, 9.793], [8.141, 7.504, 9.528], [9.747, 3.645, 5.507], [7.304, 3.575, 8.6], [9.928, 2.061, 5.888], [6.157, 6.25, 12.042], [0.406, 8.733, 12.56], [4.35, 5.27, 8.916], [6.373, 3.944, 7.307], [2.294, 8.396, 10.677], [0.784, 9.171, 7.675], [3.167, 4.187, 8.797], [1.958, 5.461, 11.805], [0.752, 4.419, 12.159], [6.188, 0.344, 5.778], [8.029, 0.079, 7.623], [1.421, 7.861, 8.361], [0.092, 3.382, 11.117], [2.064, 2.247, 7.548], [4.922, 0.519, 8.13], [5.92, 1.995, 11.928], [10.311, 8.581, 6.538], [8.949, 4.845, 6.289], [3.718, 6.763, 8.996], [2.061, 6.784, 12.767], [8.211, 7.869, 12.583], [8.504, 4.527, 9.148], [4.591, 0.824, 9.672], [1.906, 10.106, 6.992], [2.13, 1.106, 6.415], [8.768, 1.207, 11.424], [5.07, 1.144, 6.63], [5.334, 5.141, 7.648], [4.52, 9.878, 12.188], [5.67, 8.808, 12.578], [5.765, 1.714, 10.334], [7.972, 5.928, 9.702], [7.746, 10.481, 6.017], [3.649, 1.097, 5.832], [9.071, 6.394, 5.784], [5.192, 4.969, 10.25], [5.667, 3.503, 12.33], [9.815, 1.931, 7.516], [0.899, 1.515, 5.417], [4.985, 0.866, 12.691], [9.45, 4.824, 7.846], [9.256, 0.728, 8.455], [8.181, 7.773, 7.944], [7.981, 8.925, 5.577], [3.352, 4.722, 11.786], [7.495, 1.701, 12.246], [8.751, 1.072, 5.3], [1.982, 8.323, 12.258], [6.918, 8.185, 10.341], [1.064, 2.99, 9.904], [1.717, 0.817, 20.981], [7.032, 9.12, 24.271], [4.746, 4.488, 15.286], [8.782, 6.536, 23.172], [5.279, 1.284, 23.169], [3.71, 5.086, 20.578], [5.28, 6.534, 23.173], [4.719, 5.352, 13.656], [6.862, 5.108, 20.488], [6.961, 1.45, 19.212], [8.868, 2.29, 19.059], [3.607, 0.829, 19.085], [1.778, 10.415, 24.64], [6.169, 4.164, 18.792], [0.035, 5.128, 22.693], [1.728, 5.828, 20.956], [0.031, 9.123, 24.272], [1.78, 6.534, 23.176], [0.027, 10.377, 22.688], [5.307, 3.777, 21.028], [0.262, 3.073, 19.613], [3.528, 10.372, 22.685], [0.031, 3.871, 24.274], [7.031, 2.398, 22.882], [1.778, 2.721, 24.697], [5.282, 6.346, 21.04], [8.88, 7.648, 19.226], [0.694, 10.013, 15.918], [8.481, 3.804, 20.374], [8.782, 7.972, 24.699], [5.52, 5.872, 16.669], [5.28, 10.413, 24.642], [7.004, 10.303, 20.444], [0.031, 7.653, 22.881], [2.782, 4.184, 15.652], [1.536, 2.11, 14.34], [8.778, 10.414, 24.646], [3.709, 10.098, 20.637], [8.782, 1.285, 23.171], [3.531, 9.121, 24.27], [10.455, 10.144, 20.658], [1.78, 7.974, 24.7], [5.298, 1.06, 21.098], [7.238, 6.421, 18.849], [7.032, 10.371, 22.686], [3.53, 7.647, 22.884], [5.432, 9.157, 20.162], [8.946, 1.058, 20.848], [1.65, 2.264, 17.098], [5.148, 2.46, 19.486], [0.03, 2.405, 22.879], [1.88, 1.933, 19.018], [8.183, 6.102, 16.514], [7.031, 7.647, 22.882], [8.777, 5.163, 24.643], [1.747, 7.146, 19.209], [8.761, 6.283, 21.005], [8.089, 9.453, 15.69], [5.28, 2.721, 24.696], [3.526, 5.12, 22.69], [10.277, 4.873, 20.552], [8.423, 3.641, 17.563], [7.028, 5.121, 22.688], [3.529, 2.398, 22.882], [5.278, 5.162, 24.646], [3.529, 3.869, 24.273], [8.782, 2.722, 24.699], [1.778, 1.286, 23.168], [9.032, 2.711, 14.899], [5.281, 7.972, 24.696], [7.03, 3.869, 24.271], [1.78, 5.164, 24.652], [8.567, 9.031, 20.711], [7.073, 5.226, 17.228], [3.443, 6.148, 18.905], [0.629, 9.434, 17.419], [10.415, 6.05, 18.968], [3.173, 3.36, 19.626], [4.881, 1.155, 16.194], [2.516, 2.471, 15.57], [2.033, 8.448, 17.631], [5.606, 10.059, 16.809], [7.436, 10.287, 16.867], [7.945, 2.627, 16.078], [8.666, 1.18, 17.213], [6.792, 1.299, 15.649], [9.826, 8.373, 17.51], [4.422, 2.455, 14.929], [6.72, 3.908, 15.792], [2.732, 8.487, 20.29], [3.314, 0.631, 16.019], [0.377, 0.324, 18.718], [4.884, 2.297, 17.414], [10.113, 0.632, 14.186], [5.1, 7.85, 18.13], [0.242, 8.347, 19.958], [7.568, 9.341, 18.418]]}, "structure_after_r2SCAN": {"cell_angstrom": [10.5, 10.5, 30.0], "elements": "Si O Si Si Si O O O O Si O O Si O O O O O Si O O Si O O Si Si O Si O Si O O O O Si O O Si O Si O O O Si Si O Si Si Si O Si O O O Si O O O O O O O O Si O O O O O Si O O O Hf Hf Hf Hf Hf Hf O Hf O Hf O O O O O Hf Hf O O O O Hf O O O Hf O O O O O Hf O O O O Hf Hf Hf Hf O O O O O O O O Hf O Hf O O O Hf O O O O Hf O O O O Hf O Hf O O Hf O O V O V O O V V O O V V O O O O O O O O O Sr Sr O O", "tags": "1111011000111011111000110010011000100100011110010011110001100100001101111212212111112121222112222111121212112122121122111121122111221122222212221111111111111111111111111", "positions_angstrom": [[9.424, 8.65, 11.856], [9.101, 10.232, 12.02], [6.668, 7.749, 11.919], [2.277, 7.233, 9.548], [8.864, 7.868, 6.459], [10.121, 2.06, 11.951], [1.562, 5.994, 10.32], [5.533, 2.681, 6.796], [7.373, 4.471, 6.156], [2.384, 2.802, 9.012], [3.051, 9.425, 12.851], [9.239, 3.889, 10.417], [5.039, 4.983, 12.008], [10.433, 10.126, 8.687], [4.407, 9.987, 10.56], [8.709, 1.211, 9.871], [9.482, 8.082, 10.332], [3.231, 1.678, 9.8], [8.142, 7.513, 9.53], [9.747, 3.645, 5.507], [7.304, 3.575, 8.6], [9.928, 2.061, 5.888], [6.103, 6.29, 12.058], [0.418, 8.722, 12.566], [4.35, 5.27, 8.916], [6.373, 3.944, 7.307], [2.309, 8.394, 10.676], [0.784, 9.171, 7.675], [3.167, 4.187, 8.797], [1.974, 5.47, 11.827], [0.758, 4.436, 12.163], [6.188, 0.344, 5.778], [8.029, 0.079, 7.623], [1.421, 7.861, 8.361], [0.098, 3.401, 11.117], [2.064, 2.247, 7.548], [4.922, 0.519, 8.13], [5.941, 1.982, 11.906], [10.311, 8.581, 6.538], [8.949, 4.845, 6.289], [3.718, 6.763, 8.996], [2.076, 6.801, 12.783], [8.191, 7.887, 12.589], [8.503, 4.532, 9.146], [4.591, 0.824, 9.666], [1.906, 10.106, 6.992], [2.13, 1.106, 6.415], [8.799, 1.209, 11.463], [5.07, 1.144, 6.63], [5.334, 5.141, 7.648], [4.509, 9.902, 12.182], [5.649, 8.83, 12.579], [5.785, 1.688, 10.319], [7.989, 5.935, 9.72], [7.746, 10.481, 6.017], [3.649, 1.097, 5.832], [9.071, 6.394, 5.784], [5.167, 4.972, 10.268], [5.7, 3.489, 12.288], [9.815, 1.931, 7.516], [0.899, 1.515, 5.417], [4.973, 0.886, 12.679], [9.45, 4.824, 7.846], [9.256, 0.728, 8.455], [8.181, 7.773, 7.944], [7.981, 8.925, 5.577], [3.37, 4.746, 11.878], [7.505, 1.693, 12.248], [8.751, 1.072, 5.3], [1.989, 8.323, 12.248], [6.91, 8.192, 10.34], [1.074, 2.994, 9.918], [1.771, 0.636, 21.255], [7.076, 8.891, 24.542], [5.03, 4.369, 15.391], [8.826, 6.307, 23.443], [5.324, 1.056, 23.44], [3.744, 4.915, 20.84], [5.324, 6.305, 23.444], [4.852, 5.232, 13.754], [6.923, 4.913, 20.758], [7.011, 1.243, 19.495], [8.923, 2.079, 19.35], [3.655, 0.662, 19.335], [1.823, 10.186, 24.911], [6.298, 3.952, 19.028], [0.079, 4.899, 22.964], [1.772, 5.656, 21.216], [0.076, 8.894, 24.543], [1.824, 6.306, 23.447], [0.072, 10.148, 22.958], [5.358, 3.593, 21.26], [0.325, 2.892, 19.874], [3.573, 10.143, 22.956], [0.075, 3.642, 24.544], [7.076, 2.168, 23.152], [1.823, 2.492, 24.968], [5.33, 6.14, 21.315], [8.922, 7.445, 19.491], [0.64, 9.918, 16.112], [8.543, 3.608, 20.63], [8.826, 7.743, 24.97], [5.759, 5.683, 16.843], [5.324, 10.184, 24.913], [7.026, 10.084, 20.711], [0.076, 7.424, 23.152], [3.129, 4.165, 16.035], [1.79, 2.304, 14.554], [8.823, 10.185, 24.917], [3.733, 9.929, 20.896], [8.826, 1.056, 23.442], [3.575, 8.892, 24.541], [10.525, 9.942, 20.925], [1.825, 7.746, 24.971], [5.333, 0.866, 21.365], [7.275, 6.225, 19.149], [7.077, 10.142, 22.957], [3.574, 7.418, 23.155], [5.442, 8.961, 20.43], [9.006, 0.846, 21.123], [1.824, 2.188, 17.334], [5.209, 2.271, 19.74], [0.074, 2.176, 23.15], [1.948, 1.782, 19.255], [8.431, 5.876, 16.97], [7.076, 7.418, 23.153], [8.822, 4.934, 24.914], [1.781, 7.006, 19.439], [8.813, 6.078, 21.278], [8.016, 9.121, 16.018], [5.325, 2.492, 24.967], [3.571, 4.891, 22.961], [10.339, 4.692, 20.808], [8.537, 3.371, 17.797], [7.072, 4.892, 22.959], [3.574, 2.169, 23.153], [5.323, 4.933, 24.917], [3.574, 3.64, 24.544], [8.826, 2.493, 24.97], [1.822, 1.058, 23.439], [9.233, 2.28, 15.158], [5.325, 7.743, 24.967], [7.075, 3.64, 24.542], [1.825, 4.935, 24.923], [8.606, 8.84, 20.96], [7.244, 4.96, 17.502], [3.493, 6.01, 19.182], [0.637, 9.332, 17.624], [10.471, 5.866, 19.224], [3.238, 3.197, 19.87], [4.968, 0.979, 16.442], [2.749, 2.485, 15.849], [2.032, 8.342, 17.875], [5.604, 9.898, 17.098], [7.46, 10.051, 17.157], [8.106, 2.325, 16.308], [8.722, 0.906, 17.521], [6.874, 1.081, 15.908], [9.85, 8.269, 17.807], [4.61, 2.358, 15.157], [6.972, 3.708, 15.975], [2.722, 8.342, 20.563], [3.382, 0.553, 16.139], [0.458, 0.163, 18.975], [4.942, 2.11, 17.666], [10.705, 0.602, 14.09], [5.223, 7.611, 18.376], [0.265, 8.121, 20.278], [7.539, 9.106, 18.705]]}, "run_times": ["melt and quench of 2 cells with the learned potential PET-MAD, 64 runs (169 atoms): 2,301 to 7,429 s each on 4 vCPUs (AMD EPYC, Intel Xeon).", "r²SCAN relaxation, 128 runs (169 atoms): 111 to 795 s each on 16 vCPUs (AMD EPYC, Intel Xeon).", "HSE06 single point, 4 runs (169 atoms): 723 to 1,147 s each on 16 vCPUs (AMD EPYC, Intel Xeon)."]}